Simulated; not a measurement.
{"formula": "Lu(TeO3)Br", "space_group": "Pnma", "property": "relaxed structure and formation energy", "method": {"name": "r²SCAN", "program": "our DFT code", "known_error": "On oxides and halides in our tests, it missed measured formation enthalpies by 0.07 eV per atom and volumes by 1% on average. Its competing phases and elements may have used any of our builds. Put on one zero, their energies agreed within 0.13 meV per atom in nine of ten, but about one magnetic run in fifty ended in another state."}, "notes": ["A learned potential took the relaxation's first steps, and DFT finished it. No distortion of lower symmetry was looked for, except any that an order of spins or orbitals brings, so the crystal may be unstable against one.", "The values with spin–orbit coupling rest on a further run, with no atom moved. All the others leave it out. In our tests on six compounds, our DFT code and VASP differed by 0.01 eV per atom on average in the coupling's effect on the formation energy.", "The hull is built from a list of measured and predicted phases of these elements, in the same method. Most of those were relaxed by a learned potential and then loosely by DFT, which in a few left the potential's cell as it was.", "A label such as O1 counts that element's sites, in the structure's order.", "Our list of phases has no other structure of this formula, so none was compared.", "The gap in r²SCAN is typically 20 to 30% too narrow, by our tests."], "values": {"formation_energy_eV_per_atom": -2.209, "energy_above_hull_meV_per_atom": 0, "cohesive_energy_eV_per_atom": 4.95, "band_gap_eV": 4.06, "gap_is_direct": false, "least_direct_gap_eV": 4.08, "density_g_per_cm3": 6.09, "volume_Å3_per_atom": 19.57, "magnetic_order": "none", "formation_energy_with_spin_orbit_eV_per_atom": -2.196, "band_gap_with_spin_orbit_eV": 3.98, "least_direct_gap_with_spin_orbit_eV": 4.0, "dimensions_of_bonding": 3, "is_polar": false, "nearest_neighbours_Å": {"Te–O": 1.85, "Lu–O": 2.13, "Lu–Br": 2.91}, "neighbours": {"Lu": "5 O (1 at 2.13, 2 at 2.21 and 2 at 2.30 Å) and 2 Br at 2.91 and 2.97 Å [LuO₅Br₂ pentagonal bipyramid]", "Te": "3 O (1 at 1.85 and 2 at 1.89 Å) [TeO₃ trigonal pyramid]", "Br": "2 Lu at 2.91 and 2.97 Å (143° apart)", "O1": "1 Te at 1.85 Å and 1 Lu at 2.13 Å", "O2": "1 Te at 1.89 Å and 2 Lu at 2.21 and 2.30 Å"}, "shortest_distances_of_other_pairs_Å": {"Lu–Lu": 3.7}, "lowest_mixture_of_other_formulas": [{"formula": "Lu2Te4O11", "space_group": "C2/c", "share_of_atoms": 0.405, "formation_energy_eV_per_atom": -1.965, "structure_is_from": "the Materials Project"}, {"formula": "Lu6TeO12", "space_group": "R-3", "share_of_atoms": 0.377, "formation_energy_eV_per_atom": -3.371, "structure_is_from": "the Materials Project"}, {"formula": "TeBr4", "space_group": "C2/c", "share_of_atoms": 0.201, "formation_energy_eV_per_atom": -0.417, "structure_is_from": "the Materials Project"}, {"formula": "Te2Br", "space_group": "Pnma", "share_of_atoms": 0.017, "formation_energy_eV_per_atom": -0.185, "structure_is_from": "the Materials Project"}], "energy_above_that_mixture_meV_per_atom": -55}, "structure": {"cell": {"a": 7.509, "b": 6.811, "c": 9.184}, "sites": [["Lu", "4c", 0.0919, 0.25, 0.0255], ["Te", "4c", 0.1919, 0.25, 0.6333], ["Br", "4c", 0.4367, 0.25, 0.1845], ["O", "4c", 0.2449, 0.25, 0.8304], ["O", "8d", 0.1369, 0.5651, 0.0693]], "relaxed_in": "r²SCAN", "before_relaxation": {"source": "a guess, made by putting other elements into another crystal's structure, and relaxing or resizing it with learned potentials", "space_group": "Pnma", "cell": {"a": 7.472, "b": 6.825, "c": 9.187}, "sites": [["Lu", "4c", 0.0918, 0.25, 0.0251], ["Te", "4c", 0.1895, 0.25, 0.6331], ["Br", "4c", 0.4388, 0.25, 0.1846], ["O", "4c", 0.2441, 0.25, 0.8306], ["O", "8d", 0.1372, 0.5651, 0.0692]]}}, "notes_on_the_results": {"notes": ["Through its 2 Br and 5 O, Lu shares edges with 2 Lu and 1 Te, and corners with 2 Lu and 3 Te. Through its 3 O, Te shares an edge with 1 Lu, and corners with 3 Lu.", "The formation energy is relative to hcp Lu (ferromagnetic in r²SCAN, unlike the real metal; the moments lower that metal by about 25 meV per Lu atom), trigonal Te, solid Br₂ and O₂ molecules.", "The relaxed crystal is itself among the listed phases, one built by analogy with a form of HoTeClO₃.", "No moments survive from a start with parallel spins.", "The band gap is indirect, from a point near k = (0.38, 0.33, 0) to a point near k = (0.29, 0.43, 0.39). At their nearest, the two edges' k-points lie 0.29 Å⁻¹ apart. The least direct gap lies at a point near k = (0.3, 0.4, 0). Here k is in the reciprocal axes of the conventional cell."]}, "run_times": {"relaxation_and_ground_state": ["The learned potential PET-MAD, first guess at the structure, which DFT may not use (24 atoms): 14 s on 4 vCPUs (AMD EPYC).", "Our DFT code, r²SCAN single point, 2 runs (24 atoms): 22 s (3×3×3 k-mesh) and 56 s (24 k-points, spin-polarised) on 4 vCPUs (Intel Xeon).", "Our DFT code, r²SCAN single point (24 atoms, 96 k-points): 21 s on 16 vCPUs (Intel Xeon).", "Our DFT code, r²SCAN relaxation (24 atoms, 24 k-points, 6 steps): 18 s on 16 vCPUs (Intel Xeon).", "Our DFT code, r²SCAN single point with band energies, 2 runs (24 atoms, 24 k-points): 23 s (bands at 59 k-points) and 29 s (bands at 36 k-points) on 16 vCPUs (Intel Xeon).", "Our DFT code, r²SCAN single point with band energies (24 atoms, 24 k-points, bands at 10 k-points): 29 s on 4 vCPUs (Intel Xeon).", "Our DFT code, r²SCAN+SOC single point with band energies (24 atoms, 3×3×3 k-mesh, bands at 15 k-points): 42 s on 16 vCPUs (Intel Xeon).", "Together these used 44 vCPU-minutes."]}}